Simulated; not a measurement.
{"series": "Loss of L from GaF3L as a neutral molecule, in the gas", "what_changes": "the ligand L", "about": "These values are gathered from the members' own records, and the series may have further members that aren't given here. A pair of members is compared in the methods that have both. The methods disagree on it if two put it in opposite orders, each by more than any stated margin, and it's otherwise too close to tell if one is within that margin. Signs are counted likewise. A percentage is null where the mean size is within the margin. Agreement between methods doesn't show that they're right.", "quantities": [{"quantity": "the reaction's enthalpy at 298 K, in kJ/mol", "methods_and_checks": ["Single points, in Gaussian bases, on PBE0-D3(BJ) structures, with shared vibrational and spin–orbit terms. CCSD(T) is in a triple-zeta basis, with MP2's correction to quadruple zeta. A member may never have been made. The check that follows covers only the members that are marked as within it. On 25 measured binding enthalpies of neutral ligands (mostly CO on transition metals, and amines and ethers on group 13), ωB97M-V is off by a mean of 13 kJ/mol (12%), and misses the marks that were set beforehand."], "members": [{"member": "GaF3(C2H4) (L = C2H4, ethylene)", "note": "It's within the check.", "ωB97M-V": 67.9, "PBE0-D3(BJ)": 67.6, "r²SCAN-D4": 73.1, "ωB97M(2)": 66.8, "CCSD(T)": 65.8}, {"member": "GaF3(CO) (L = CO, carbonyl)", "note": "It's within the check.", "ωB97M-V": 45.8, "PBE0-D3(BJ)": 49.7, "r²SCAN-D4": 53.5, "ωB97M(2)": 49.1, "CCSD(T)": 48.3}, {"member": "GaF3(PH3) (L = PH3, phosphine)", "note": "It's within the check.", "ωB97M-V": 81.2, "PBE0-D3(BJ)": 88.1, "r²SCAN-D4": 90.3, "ωB97M(2)": 83.7, "CCSD(T)": 83.7}, {"member": "GaF3(PMe3) (L = PMe3, trimethylphosphine)", "note": "It's within the check.", "ωB97M-V": 156.2, "PBE0-D3(BJ)": 166.2, "r²SCAN-D4": 168.2, "ωB97M(2)": 157.6, "CCSD(T)": 156.9}, {"member": "GaF3(AsH3) (L = AsH3, arsine)", "note": "It's within the check.", "ωB97M-V": 67.3, "PBE0-D3(BJ)": 72.4, "r²SCAN-D4": 73.1, "ωB97M(2)": 70.3, "CCSD(T)": 68.6}, {"member": "GaF3(NH3) (L = NH3, ammine)", "note": "It's within the check.", "ωB97M-V": 150.7, "PBE0-D3(BJ)": 151.4, "r²SCAN-D4": 155.2, "ωB97M(2)": 151.8, "CCSD(T)": 154.3}, {"member": "GaF3(NH2Me) (L = NH2Me, methylamine)", "note": "It's within the check.", "ωB97M-V": 166.2, "PBE0-D3(BJ)": 165.3, "r²SCAN-D4": 170.6, "ωB97M(2)": 168.3, "CCSD(T)": 171.8}, {"member": "GaF3(NHMe2) (L = NHMe2, dimethylamine)", "note": "It's within the check.", "ωB97M-V": 176.0, "PBE0-D3(BJ)": 172.7, "r²SCAN-D4": 179.3, "ωB97M(2)": 178.9, "CCSD(T)": 183.3}, {"member": "GaF3(NMe3) (L = NMe3, trimethylamine)", "note": "It's within the check.", "ωB97M-V": 181.4, "PBE0-D3(BJ)": 175.1, "r²SCAN-D4": 183.1, "ωB97M(2)": 184.5, "CCSD(T)": 189.7}, {"member": "GaF3(py) (L = py, pyridine)", "note": "It's within the check.", "ωB97M-V": 166.5, "PBE0-D3(BJ)": 165.5, "r²SCAN-D4": 170.6, "ωB97M(2)": 168.7, "CCSD(T)": 171.5}, {"member": "GaF3(NCMe) (L = NCMe, acetonitrile)", "note": "It's within the check. ", "ωB97M-V": 109.6, "PBE0-D3(BJ)": 110.2, "r²SCAN-D4": 114.4, "ωB97M(2)": 110.5, "CCSD(T)": 113.0}, {"member": "GaF3(OH2) (L = OH2, aqua)", "note": "It's within the check.", "ωB97M-V": 101.5, "PBE0-D3(BJ)": 99.0, "r²SCAN-D4": 105.9, "ωB97M(2)": 101.0, "CCSD(T)": 102.9}, {"member": "GaF3(OMe2) (L = OMe2, dimethyl ether)", "note": "It's within the check.", "ωB97M-V": 124.7, "PBE0-D3(BJ)": 117.6, "r²SCAN-D4": 125.9, "ωB97M(2)": 126.1, "CCSD(T)": 130.5}, {"member": "GaF3(thf) (L = thf, tetrahydrofuran)", "note": "It's within the check.", "ωB97M-V": 136.1, "PBE0-D3(BJ)": 130.1, "r²SCAN-D4": 137.7, "ωB97M(2)": 137.3, "CCSD(T)": 141.4}, {"member": "GaF3(SMe2) (L = SMe2, dimethyl sulfide)", "note": "It's within the check.", "ωB97M-V": 126.6, "PBE0-D3(BJ)": 129.6, "r²SCAN-D4": 135.8, "ωB97M(2)": 127.2, "CCSD(T)": 127.4}], "agreement": {"margin": 4.0, "all methods": {"on_each_member's_sign": {"agree": 15, "disagree": 0}, "on_each_pair's_order": {"agree": 97, "disagree": 0, "too_close_to_tell": 8}}, "PBE0-D3(BJ) against ωB97M-V": {"on_each_member's_sign": {"agree": 15, "disagree": 0}, "on_each_pair's_order": {"agree": 98, "disagree": 0, "too_close_to_tell": 7}, "mean_difference": 0.187, "mean_absolute_difference_as_percent_of_the_mean_size": 3.1, "mean_absolute_difference_in_changes_between_members_as_percent_of_their_mean_size": 11.3}, "r²SCAN-D4 against ωB97M-V": {"on_each_member's_sign": {"agree": 15, "disagree": 0}, "on_each_pair's_order": {"agree": 98, "disagree": 0, "too_close_to_tell": 7}, "mean_difference": 5.27, "mean_absolute_difference_as_percent_of_the_mean_size": 4.3, "mean_absolute_difference_in_changes_between_members_as_percent_of_their_mean_size": 6.8}, "ωB97M(2) against ωB97M-V": {"on_each_member's_sign": {"agree": 15, "disagree": 0}, "on_each_pair's_order": {"agree": 102, "disagree": 0, "too_close_to_tell": 3}, "mean_difference": 1.61, "mean_absolute_difference_as_percent_of_the_mean_size": 1.5, "mean_absolute_difference_in_changes_between_members_as_percent_of_their_mean_size": 2.9}, "CCSD(T) against ωB97M-V": {"on_each_member's_sign": {"agree": 15, "disagree": 0}, "on_each_pair's_order": {"agree": 101, "disagree": 0, "too_close_to_tell": 4}, "mean_difference": 3.43, "mean_absolute_difference_as_percent_of_the_mean_size": 3.0, "mean_absolute_difference_in_changes_between_members_as_percent_of_their_mean_size": 6.4}}}, {"quantity": "the length of the bond that breaks, in Å", "methods_and_checks": ["Relaxed in PBE0-D3(BJ), in the DFT code. On 33 measured gas-phase bond lengths, PBE0-D3(BJ) is off by a mean of 0.009 Å (0.5%), and passes the marks that were set beforehand."], "members": [{"member": "GaF3(CO) (L = CO, carbonyl)", "PBE0-D3(BJ)": 2.27}, {"member": "GaF3(PH3) (L = PH3, phosphine)", "PBE0-D3(BJ)": 2.476}, {"member": "GaF3(PMe3) (L = PMe3, trimethylphosphine)", "PBE0-D3(BJ)": 2.386}, {"member": "GaF3(AsH3) (L = AsH3, arsine)", "PBE0-D3(BJ)": 2.57}, {"member": "GaF3(NH3) (L = NH3, ammine)", "PBE0-D3(BJ)": 2.042}, {"member": "GaF3(NH2Me) (L = NH2Me, methylamine)", "PBE0-D3(BJ)": 2.031}, {"member": "GaF3(NHMe2) (L = NHMe2, dimethylamine)", "PBE0-D3(BJ)": 2.028}, {"member": "GaF3(NMe3) (L = NMe3, trimethylamine)", "PBE0-D3(BJ)": 2.03}, {"member": "GaF3(py) (L = py, pyridine)", "PBE0-D3(BJ)": 2.012}, {"member": "GaF3(NCMe) (L = NCMe, acetonitrile)", "PBE0-D3(BJ)": 2.044}, {"member": "GaF3(OH2) (L = OH2, aqua)", "PBE0-D3(BJ)": 2.042}, {"member": "GaF3(OMe2) (L = OMe2, dimethyl ether)", "PBE0-D3(BJ)": 1.998}, {"member": "GaF3(thf) (L = thf, tetrahydrofuran)", "PBE0-D3(BJ)": 1.978}, {"member": "GaF3(SMe2) (L = SMe2, dimethyl sulfide)", "PBE0-D3(BJ)": 2.39}]}]}